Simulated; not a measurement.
{"formula": "Na2UW2O10", "space_group": "P-1", "property": "Seebeck coefficient against doping and temperature", "of": {"carriers": "holes"}, "method": {"name": "Boltzmann equation at a constant relaxation time, on r²SCAN's bands with spin–orbit coupling", "program": "The DFT code and BoltzTraP2 26.3.1", "known_error": "In our only tests with gaps over 1 eV in r²SCAN, on three oxides and TiCoSb, whose gaps reach 2.2 eV, it fell short of all 14 measured coefficients, typically by a third. Our checks add no k-points between the lines that a note describes, so a value can occasionally be off by several times what they show, above all where many bands cross near an edge, as in a supercell."}, "notes": ["Each mass is that of one parabolic band with as many holes and the same conductivity or Seebeck coefficient.", "The values without an axis are for grains of all orientations side by side. In so low a symmetry the axes are the conductivity's principal ones, which are found anew at each doping and temperature.", "While one sign of carrier conducts, the coefficient depends on how the relaxation time changes with energy, and not on its length. The second set of values has scattering in proportion to the density of states, which in doped crystals missed measurements by more, nearly always falling short, and sometimes had the wrong sign.", "The highest power factor is sought among the dopings of 10¹⁷ to 10²¹ per cm³ that give the coefficient the carriers' own sign, and leave the Fermi level within 0.5 eV of the gap.", "Doping only moves the Fermi level in the static crystal's bands, which is crude at 10²¹ per cm³. Phonon drag and polarons are left out, and whether the crystal can be so doped or so heated isn't calculated.", "The remaining notes are on the crystal's structure and ground state.", "Where empty 5f levels set the gap, that in r²SCAN can be far narrower than a hybrid functional's, and we haven't tested it against measurement.", "With spin–orbit coupling a gap in r²SCAN is usually too narrow, so it needn't be nearer the real one than the gap without."], "caution": "Some of these results are doubtful; see the notes after them.", "structure": {"cell": {"a": 6.654, "b": 7.554, "c": 8.495, "alpha": 89.95, "beta": 86.31, "gamma": 73.35}, "sites": [["Na", "2i", 0.0888, 0.1058, 0.2991], ["Na", "2i", 0.1029, 0.5944, 0.3038], ["U", "2i", 0.4944, 0.2506, 0.52], ["W", "2i", 0.3322, 0.0449, 0.8639], ["W", "2i", 0.3348, 0.5427, 0.8629], ["O", "2i", 0.0716, 0.1237, 0.8169], ["O", "2i", 0.0762, 0.593, 0.811], ["O", "2i", 0.2094, 0.322, 0.4994], ["O", "2i", 0.2187, 0.8222, 0.467], ["O", "2i", 0.3241, 0.0686, 0.0746], ["O", "2i", 0.3249, 0.5186, 0.0732], ["O", "2i", 0.3437, 0.7904, 0.8597], ["O", "2i", 0.4028, 0.2746, 0.8152], ["O", "2i", 0.4845, 0.9848, 0.6505], ["O", "2i", 0.4895, 0.5219, 0.6504]], "relaxed_in": "r²SCAN", "starting_structure": "a measured one from the Crystallography Open Database"}, "values": {"net_doping_per_cm3": [1e+18, 1e+19, 1e+20, 1e+21], "seebeck_coefficient_microvolt_per_K": {"300 K": [651, 453, 259, 84], "600 K": [717, 518, 320, 124], "900 K": [746, 547, 349, 149]}, "seebeck_coefficient_with_scattering_by_density_of_states_microvolt_per_K": {"300 K": [600, 403, 211, 61], "600 K": [684, 486, 289, 104], "900 K": [725, 526, 329, 135]}, "seebeck_coefficient_by_axis_microvolt_per_K": {"best conducting": {"300 K": [657, 459, 264, 84], "600 K": [713, 514, 316, 133], "900 K": [765, 567, 369, 174]}, "second": {"300 K": [664, 466, 272, 98], "600 K": [735, 537, 339, 123], "900 K": [735, 536, 336, 127]}, "third": {"300 K": [629, 430, 235, 62], "600 K": [695, 496, 299, 107], "900 K": [728, 529, 331, 132]}}, "conductivity_over_relaxation_time_1e18_per_ohm_m_s": {"300 K": [0.0072, 0.072, 0.71, 6.0], "600 K": [0.0058, 0.058, 0.57, 4.9], "900 K": [0.0046, 0.046, 0.45, 3.9]}, "conductivity_over_relaxation_time_by_axis_1e18_per_ohm_m_s": {"best conducting": {"300 K": [0.0087, 0.087, 0.86, 7.7], "600 K": [0.007, 0.07, 0.69, 6.1], "900 K": [0.0057, 0.057, 0.56, 5.2]}, "second": {"300 K": [0.007, 0.07, 0.69, 6.7], "600 K": [0.0063, 0.063, 0.63, 5.7], "900 K": [0.0053, 0.053, 0.52, 4.3]}, "third": {"300 K": [0.006, 0.059, 0.57, 3.7], "600 K": [0.0039, 0.039, 0.38, 2.9], "900 K": [0.0029, 0.029, 0.28, 2.3]}}, "fermi_level_below_the_valence_band_top_eV": {"300 K": [-0.13, -0.07, -0.01, 0.09], "600 K": [-0.32, -0.2, -0.08, 0.07], "900 K": [-0.53, -0.35, -0.17, 0.03]}, "conductivity_mass_in_electron_masses": {"300 K": [3.9, 3.9, 4.0, 4.7], "600 K": [4.9, 4.9, 5.0, 5.8], "900 K": [6.1, 6.1, 6.2, 7.1]}, "seebeck_mass_in_electron_masses": {"300 K": [3.4, 3.4, 3.4, 3.0], "600 K": [2.8, 2.8, 2.8, 2.3], "900 K": [2.4, 2.4, 2.3, 2.0]}, "highest_power_factor_over_relaxation_time_1e10_W_per_m_K2_s": {"300 K": 6.1, "600 K": 8.9, "900 K": 9.5}, "doping_at_that_power_factor_per_cm3": {"300 K": 4e+20, "600 K": 5e+20, "900 K": 6e+20}, "seebeck_coefficient_at_that_power_factor_microvolt_per_K": {"300 K": 159, "600 K": 186, "900 K": 193}, "gap_of_these_bands_eV": 2.07}, "ground_state": {"method": "r²SCAN", "program": "dft", "energy_above_hull_meV_per_atom": 0, "magnetic_order": "none"}, "notes_on_the_results": {"notes": ["Those differ slightly, which adds to the error of any difference between the runs, and can by itself fail a check.", "The bands have a gap of 2.07 eV, against a gap of 2.41 eV without spin–orbit coupling. r²SCAN puts empty f bands too low and filled ones too high, so these results would be unreliable if the narrow f bands of U lay near a band edge, which this calculation doesn't tell.", "Within 0.3 eV of their top, the valence bands have maxima at the zone-boundary point k = (0, 0, 0.5) (one valley) and at the zone-boundary point k = (0, 0.5, −0.5) (one valley, 0.20 eV lower). Here k is in the reciprocal axes of the conventional cell. Valleys with a barrier of under 15 meV between them count as one. Where two bands cross, the interpolation can make the crossing look like a valley.", "The sums count the calculated bands' states within 1.2 eV of the band edges, with BoltzTraP2's limit on the Fermi function's argument (fd._FD_XMAX) set to 60. For the second set, our script finds the mean squared velocity at each energy in bins of 0.005 meV, on up to eight randomly shifted k-meshes.", "BoltzTraP2 interpolated the bands from 338 k-points that symmetry leaves distinct, and misses further points near the edges by about 1 meV. The crystal's lattice planes lie up to 8.5 Å apart, so each k-point near a band edge was put on a line of 16 across the zone, at right angles to those planes. As a check, the sums were repeated with lines of half as many, and with a Fourier series that is smoother from one line to the next, each time with other random shifts. That changes the given tables of Seebeck coefficients and conductivities by 1% or less, with a coefficient's size taken as at least 86 μV/K and at most 500."]}, "run_times": {"this_property": ["r²SCAN+SOC single point with band energies, 2 runs (30 atoms, 24 k-points): 42 s (bands at 54 k-points) and 82 s (bands at 61 k-points) on 16 vCPUs (Intel Xeon).", "r²SCAN+SOC single point with band energies, 2 runs (30 atoms, 24 k-points): 15 min (bands at 135 k-points) and 24 min (bands at 134 k-points) on 16 vCPUs (Intel Xeon).", "BoltzTraP2, band interpolation and Boltzmann transport, 3 runs (30 atoms, 22 bands): from 12 s (170 irreducible k-points) to 16 s (338 irreducible k-points) on 4 vCPUs (AMD EPYC), summing to 41 s.", "BoltzTraP2, band interpolation and search for valleys (30 atoms, 22 bands, 75 irreducible k-points): 2 s on 4 vCPUs (AMD EPYC).", "Together these used 11 vCPU-hours."]}}